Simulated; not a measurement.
{"formula": "BaCa3Te4", "space_group": "P6_3/mmc", "property": "phonon spectrum", "method": {"name": "harmonic phonons by finite displacements in r²SCAN+rVV10", "program": "The DFT code for the forces and phonopy 4.13 for the interpolation, with our own scripts for the force constants and sums", "known_error": "In our tests of r²SCAN on insulators without moments, the highest optical frequency at Γ, without any longitudinal shift, was typically 1.3% from the measured one (91 crystals) and the entropy at 298 K 1.2% (62), with nine in ten within about 6 and 4%, but one soft polar mode was 30% too low."}, "notes": ["The force constants are from frozen waves at 4 distinct wavevectors, on a superlattice that is at least 9 Å across.", "The LO–TO splitting is from Born charges and ε∞ found by perturbation theory with r²SCAN.", "On a superlattice under 10 Å across the displacements may be off by 5% or more, since it has few of the long waves on which they rest.", "The sums over the modes are given whether or not the crystal survives to each temperature, and leave out anharmonicity and thermal expansion.", "An instability between the calculated wavevectors could be missed, as could a weak one to a uniform strain.", "The Debye temperature is that of a Debye spectrum with the same mean frequency, and can lie far from the usual one, which rests on the sound waves.", "The dispersion's lines are in the reciprocal axes of the conventional cell, and run from Γ up to the wave that doubles the primitive cell. A point with * is interpolated, which is least sure for the lowest branches, and can make a real mode imaginary. At ζ = 0 the longitudinal modes have their shift for that direction. On a superlattice under 10 Å across, a low mode with * can be off by half or more, as one was in our test of HfVGe.", "The values leave out spin–orbit coupling.", "The remaining notes are on the crystal's structure and ground state.", "The gap in r²SCAN+rVV10 is typically 20 to 30% too narrow, by our tests.", "With spin–orbit coupling a gap in r²SCAN+rVV10 is usually too narrow, so it needn't be nearer the real one than the gap without."], "values": {"has_imaginary_modes": false, "highest_frequency_cm-1": 219, "optical_frequencies_at_gamma_cm-1": [27, 27, 28, 28, 38, 45, 53, 53, 54, 54, 73, 75, 75, 76, 76, 82, 87, 87, 99, 99, 101, 101, 101, 108, 115, 129, 146, 146, 146, 146, 149, 153, 153, 154, 154, 156, 156, 157, 157, 181, 215, 217, 217, 219, 219], "frequencies_at_zone_boundary_cm-1": {"A": [14, 14, 14, 14, 21, 21, 41, 41, 41, 41, 61, 61, 65, 65, 65, 65, 83, 83, 83, 83, 93, 93, 100, 100, 100, 100, 113, 113, 146, 146, 146, 146, 149, 149, 154, 154, 154, 154, 156, 156, 156, 156, 215, 215, 217, 217, 219, 219], "M": [49, 50, 53, 57, 63, 64, 68, 72, 74, 76, 80, 80, 82, 87, 87, 87, 88, 89, 92, 93, 94, 96, 102, 103, 103, 110, 112, 115, 125, 125, 144, 144, 145, 145, 153, 153, 156, 156, 159, 159, 162, 162, 167, 168, 184, 189, 209, 211], "L": [50, 50, 55, 55, 65, 65, 69, 69, 76, 76, 79, 79, 85, 85, 87, 87, 88, 88, 93, 93, 94, 94, 103, 103, 106, 106, 114, 114, 125, 125, 144, 144, 145, 145, 153, 153, 156, 156, 159, 159, 162, 162, 167, 167, 186, 186, 210, 210]}, "dispersion_cm-1": {"(ζ, 0, 0)": {"ζ = 0": [0, 0, 0, 27, 27, 28, 28, 38, 45, 53, 53, 54, 54, 73, 75, 75, 76, 76, 82, 87, 87, 99, 101, 101, 101, 101, 108, 115, 129, 146, 146, 146, 146, 149, 153, 153, 154, 154, 156, 156, 157, 181, 209, 215, 217, 217, 219, 219], "ζ = 1/4*": [40, 43, 43, 49, 49, 53, 56, 57, 60, 64, 68, 69, 75, 76, 78, 83, 86, 86, 88, 89, 99, 99, 101, 103, 103, 104, 118, 118, 120, 121, 140, 140, 153, 153, 156, 156, 158, 160, 162, 162, 174, 177, 179, 186, 192, 194, 208, 211], "ζ = 1/2": [49, 50, 53, 57, 63, 64, 68, 72, 74, 76, 80, 80, 82, 87, 87, 87, 88, 89, 92, 93, 94, 96, 102, 103, 103, 110, 112, 115, 125, 125, 144, 144, 145, 145, 153, 153, 156, 156, 159, 159, 162, 162, 167, 168, 184, 189, 209, 211]}, "(ζ, ζ, 0)": {"ζ = 0": [0, 0, 0, 27, 27, 28, 28, 38, 45, 53, 53, 54, 54, 73, 75, 75, 76, 76, 82, 87, 87, 99, 101, 101, 101, 101, 108, 115, 129, 146, 146, 146, 146, 149, 153, 153, 154, 154, 156, 156, 157, 181, 209, 215, 217, 217, 219, 219], "ζ = 1/3*": [58, 58, 65, 66, 70, 70, 77, 77, 77, 78, 80, 80, 80, 80, 89, 89, 89, 90, 94, 94, 98, 99, 99, 99, 105, 105, 111, 111, 121, 121, 143, 144, 148, 148, 150, 150, 164, 164, 165, 165, 167, 169, 177, 179, 181, 181, 181, 181], "ζ = 1/2": [49, 50, 53, 57, 63, 64, 68, 72, 74, 76, 80, 80, 82, 87, 87, 87, 88, 89, 92, 93, 94, 96, 102, 103, 103, 110, 112, 115, 125, 125, 144, 144, 145, 145, 153, 153, 156, 156, 159, 159, 162, 162, 167, 168, 184, 189, 209, 211]}, "(0, 0, ζ)": {"ζ = 0": [0, 0, 0, 27, 27, 28, 28, 38, 45, 53, 53, 54, 54, 74, 75, 75, 76, 76, 82, 87, 87, 99, 99, 101, 101, 101, 108, 115, 146, 146, 146, 146, 149, 149, 153, 153, 154, 154, 156, 156, 157, 157, 215, 215, 217, 217, 219, 219], "ζ = 1/4*": [7, 7, 10, 21, 21, 31, 34, 34, 47, 47, 52, 59, 59, 69, 70, 70, 80, 80, 86, 86, 87, 99, 99, 99, 101, 101, 110, 115, 146, 146, 146, 146, 149, 149, 153, 153, 154, 154, 156, 156, 157, 157, 215, 215, 217, 217, 219, 219], "ζ = 1/2": [14, 14, 14, 14, 21, 21, 41, 41, 41, 41, 61, 61, 65, 65, 65, 65, 83, 83, 83, 83, 93, 93, 100, 100, 100, 100, 113, 113, 146, 146, 146, 146, 149, 149, 154, 154, 154, 154, 156, 156, 156, 156, 215, 215, 217, 217, 219, 219]}}, "density_of_states": {"bin_width_cm-1": 20, "percent_of_modes": [0, 2, 10, 16, 18, 13, 4, 16, 12, 5, 4]}, "mean_frequency_cm-1": 115, "mean_frequency_by_element_cm-1": {"Ba": 88, "Ca": 156, "Te": 90}, "debye_temperature_of_the_mean_frequency_K": 220, "widest_gap_cm-1": 0, "zero_point_energy_meV_per_atom": 21.3, "vibrational_free_energy_meV_per_atom": {"50 K": 20, "100 K": 14, "200 K": -13, "298 K": -52, "600 K": -214, "1000 K": -489}, "vibrational_entropy_J_per_K_mol_atoms": {"50 K": 6.6, "100 K": 17.7, "200 K": 32.8, "298 K": 42.4, "600 K": 59.5, "1000 K": 72.2}, "isochoric_heat_capacity_J_per_K_mol_atoms": {"50 K": 11.8, "100 K": 19.7, "200 K": 23.4, "298 K": 24.2, "600 K": 24.8, "1000 K": 24.9}, "isochoric_specific_heat_at_298_K_J_per_g_K": 0.252, "mean_on_site_force_constant_N_per_m": {"Ba": 70, "Ca": 61, "Te": 69}, "rms_displacement_along_one_axis_at_298_K_Å": {"Ba": 0.106, "Ca": 0.11, "Te": 0.103}, "rms_displacement_along_one_axis_at_0_K_Å": {"Ba": 0.04, "Ca": 0.055, "Te": 0.041}, "rms_displacement_by_axis_at_298_K_Å": {"Ba": {"c": 0.111, "perpendicular to c": 0.104}, "Ca": {"c": 0.11, "perpendicular to c": 0.11}, "Te": {"c": 0.101, "perpendicular to c": 0.104}}}, "structure": {"cell": {"a": 4.573, "c": 30.438}, "sites": [["Ba", "2c", "1/3", "2/3", 0.25], ["Ca", "2a", 0, 0, 0], ["Ca", "4f", "1/3", "2/3", 0.6185], ["Te", "4e", 0, 0, 0.1772], ["Te", "4f", "1/3", "2/3", 0.0593]], "relaxed_in": "r²SCAN+rVV10", "starting_structure": "a calculated one from the Alexandria database"}, "ground_state": {"method": "r²SCAN+rVV10", "program": "dft", "energy_above_hull_meV_per_atom": 31, "magnetic_order": "none"}, "notes_on_the_results": {"notes": ["The optical frequencies at Γ are without the shift of the longitudinal modes, which takes none above the highest.", "The zone's boundary is listed only where a wave doubles the cell. The softest mode there has 67% of its kinetic energy on Te, 18% on Ba and 15% on Ca, and moves the atoms mostly perpendicular to c.", "The spectrum has no gap wider than 6 cm⁻¹."]}, "run_times": {"this_property": ["r²SCAN+rVV10 single point (16 atoms, 96 k-points): 33 s on 4 vCPUs (AMD EPYC).", "r²SCAN+rVV10 single point, 31 runs: from 24 s (16 atoms, 96 k-points) to 70 s (32 atoms, 48 k-points) on 16 vCPUs (AMD EPYC), summing to 25 min.", "r²SCAN DFPT permittivity and Born charges with their ground state (16 atoms, 36 k-points, further k-points of its own for the field's response): 32 s on 16 vCPUs (AMD EPYC).", "phonopy, phonon spectrum and thermal properties from given force constants (16 atoms): 3 s on 4 vCPUs (AMD EPYC).", "phonopy, phonon density of states from given force constants (16 atoms): 2 s on 4 vCPUs (AMD EPYC).", "phonopy, phonon dispersion from given force constants (16 atoms): 2 s on 4 vCPUs (AMD EPYC).", "Together these used 6.8 vCPU-hours."]}}